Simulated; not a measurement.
{"formula": "La4NiO8", "space_group": "Cmmm", "property": "Seebeck coefficient against doping and temperature", "of": {"carriers": "holes"}, "method": {"name": "Boltzmann equation at a constant relaxation time, on r²SCAN+U's bands with spin–orbit coupling", "program": "The DFT code and BoltzTraP2 26.3.1", "known_error": "In our only tests with gaps over 1 eV in r²SCAN, on three oxides and TiCoSb, whose gaps reach 2.2 eV, it fell short of all 14 measured coefficients, typically by a third."}, "notes": ["BoltzTraP2 interpolated the bands from 131 k-points that symmetry leaves distinct, and misses further points near the edges by about 1 meV.", "Each mass is that of one parabolic band with as many holes and the same conductivity or Seebeck coefficient. Those are of the holes alone, and count the undoped crystal's own among them.", "The values without an axis are for grains of all orientations side by side.", "While one sign of carrier conducts, the coefficient depends on how the relaxation time changes with energy, and not on its length. The second set of values has scattering in proportion to the density of states, which in doped crystals missed measurements by more, nearly always falling short, and sometimes had the wrong sign.", "Doping only moves the Fermi level in the static crystal's bands, which is crude at 10²¹ per cm³. Phonon drag and polarons are left out, and whether the crystal can be so doped or so heated isn't calculated.", "The remaining notes are on the crystal's structure and ground state.", "In a compound of low-spin Fe, Co or Ni without moments, the gap in r²SCAN+U can be too wide as well as too narrow."], "caution": "Some of these results are doubtful; see the notes after them.", "structure": {"cell": {"a": 5.307, "b": 12.716, "c": 5.315}, "sites": [["La", "4i", 0, 0.3674, 0], ["La", "4j", 0, 0.1336, 0.5], ["Ni", "2a", 0, 0, 0], ["O", "4i", 0, 0.157, 0], ["O", "4j", 0, 0.3123, 0.5], ["O", "8o", 0.2484, 0, 0.2373]], "relaxed_in": "r²SCAN+U (U = 2.4 eV on Ni)", "starting_structure": "a calculated one from the Alexandria database"}, "values": {"net_doping_per_cm3": [1e+18, 1e+19, 1e+20, 1e+21], "seebeck_coefficient_microvolt_per_K": {"300 K": [742, 544, 346, 151], "600 K": [790, 594, 395, 195], "900 K": [254, 589, 424, 224]}, "seebeck_coefficient_with_scattering_by_density_of_states_microvolt_per_K": {"300 K": [721, 522, 326, 140], "600 K": [784, 588, 390, 193], "900 K": [122, 573, 421, 223]}, "seebeck_coefficient_by_axis_microvolt_per_K": {"a": {"300 K": [754, 555, 357, 161], "600 K": [804, 607, 408, 209], "900 K": [408, 611, 434, 234]}, "b": {"300 K": [703, 505, 307, 116], "600 K": [750, 556, 357, 157], "900 K": [-256, 470, 382, 183]}, "c": {"300 K": [751, 552, 354, 154], "600 K": [782, 584, 385, 181], "900 K": [500, 603, 419, 220]}}, "conductivity_over_relaxation_time_1e18_per_ohm_m_s": {"300 K": [0.0058, 0.058, 0.57, 5.4], "600 K": [0.0048, 0.048, 0.48, 4.6], "900 K": [0.013, 0.043, 0.41, 3.9]}, "conductivity_over_relaxation_time_by_axis_1e18_per_ohm_m_s": {"a": {"300 K": [0.0094, 0.094, 0.94, 9.3], "600 K": [0.0087, 0.087, 0.87, 8.5], "900 K": [0.022, 0.082, 0.79, 7.7]}, "b": {"300 K": [0.0037, 0.037, 0.36, 2.8], "600 K": [0.0023, 0.023, 0.23, 1.9], "900 K": [0.01, 0.018, 0.16, 1.4]}, "c": {"300 K": [0.0042, 0.042, 0.42, 4.2], "600 K": [0.0035, 0.035, 0.35, 3.3], "900 K": [0.0072, 0.03, 0.29, 2.7]}}, "undoped_seebeck_coefficient_microvolt_per_K": {"600 K": -31, "900 K": 47}, "undoped_seebeck_coefficient_with_scattering_by_density_of_states_microvolt_per_K": {"600 K": -332, "900 K": -87}, "undoped_seebeck_coefficient_by_axis_microvolt_per_K": {"a": {"600 K": 187, "900 K": 230}, "b": {"600 K": -599, "900 K": -419}, "c": {"600 K": 518, "900 K": 361}}, "undoped_conductivity_over_relaxation_time_1e18_per_ohm_m_s": {"600 K": 0.00024, "900 K": 0.012}, "undoped_conductivity_over_relaxation_time_by_axis_1e18_per_ohm_m_s": {"a": {"600 K": 0.00037, "900 K": 0.019}, "b": {"600 K": 0.00025, "900 K": 0.012}, "c": {"600 K": 0.00011, "900 K": 0.006}}, "undoped_carriers_of_each_sign_per_cm3": {"600 K": 2.4e+16, "900 K": 1.5e+18}, "fermi_level_below_the_valence_band_top_eV": {"300 K": [-0.17, -0.11, -0.05, 0.03], "600 K": [-0.38, -0.26, -0.14, -0.01], "900 K": [-0.55, -0.42, -0.25, -0.06]}, "conductivity_mass_in_electron_masses": {"300 K": [4.9, 4.9, 4.9, 5.2], "600 K": [5.8, 5.8, 5.9, 6.2], "900 K": [6.8, 6.8, 6.8, 7.2]}, "seebeck_mass_in_electron_masses": {"300 K": [6.9, 6.9, 6.8, 6.2], "600 K": [5.0, 5.0, 5.0, 4.6], "900 K": [4.2, 4.2, 4.2, 3.9]}, "highest_power_factor_over_relaxation_time_1e10_W_per_m_K2_s": {"300 K": 13, "600 K": 17, "900 K": 20}, "doping_at_that_power_factor_per_cm3": {"300 K": 8e+20, "600 K": 1e+21, "900 K": 1e+21}, "seebeck_coefficient_at_that_power_factor_microvolt_per_K": {"300 K": 173, "600 K": 195, "900 K": 224}, "gap_of_these_bands_eV": 1.1}, "ground_state": {"method": "r²SCAN+U", "program": "dft", "energy_above_hull_meV_per_atom": 81, "magnetic_order": "none"}, "notes_on_the_results": {"notes": ["The undoped crystal's own electrons and holes change the coefficient by 10 μV/K or more up to 10¹⁹ per cm³ at 900 K, and the second set's often at heavier doping and lower temperature too. Those values hang on the gap, and on giving electrons and holes the same relaxation time. HSE06 gives these bands a gap of 2.18 eV.", "The bands have a gap of 1.10 eV, against a gap of 1.11 eV without spin–orbit coupling. r²SCAN+U puts empty f bands too low and filled ones too high, so these results would be unreliable if the narrow f bands of La lay near a band edge, which this calculation doesn't tell.", "Within 0.3 eV of their top, the valence bands have maxima at the zone-boundary point k = (0, 1, 0.5) (one valley), at the zone-boundary point k = (0, 0, 0.5) (one valley) and at Γ (one valley, 0.29 eV lower). Here k is in the reciprocal axes of the conventional cell. Valleys with a barrier of under 15 meV between them count as one.", "The undoped values hang on the gap, and the coefficient above all on the assumption that electrons and holes have the same relaxation time. At 900 K the two sets disagree even in its sign, so the bands alone don't settle it. At 600 K they hold only for a perfect crystal, since a real one's defects can outnumber so few carriers. At 600 K the coefficient can be tens of μV/K off, since the sums count no state over 18 kT from the Fermi level. At 300 K the gap is too wide for the sums to give them.", "The highest power factor is sought among the dopings of 10¹⁷ to 10²¹ per cm³ that give the coefficient the carriers' own sign, and leave the Fermi level within 0.5 eV of the gap. At 600 and 900 K it is still rising at one of those limits."]}, "run_times": {"this_property": ["r²SCAN+U+SOC single point with band energies, 2 runs (13 atoms, 75 k-points): 29 s (bands at 42 k-points) and 54 s (bands at 125 k-points) on 16 vCPUs (Intel Xeon).", "BoltzTraP2, band interpolation and Boltzmann transport (13 atoms, 11 bands, 131 irreducible k-points): 5 s on 4 vCPUs (Intel Xeon).", "BoltzTraP2, band interpolation and search for valleys (13 atoms, 11 bands, 131 irreducible k-points): 2 s on 4 vCPUs (Intel Xeon).", "Together these used 23 vCPU-minutes."]}}